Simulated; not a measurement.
{"formula": "Be4Si2O7(OH)2", "space_group": "Cmc2_1", "property": "the elastic constants, and the bulk, shear and Young's moduli, in a hybrid", "method": {"name": "small strains in a hybrid, starting from the crystal as relaxed in B3LYP", "program": "dft", "run_in": "B3LYP", "as_run": ["The DFT code strained the relaxed crystal in B3LYP. Its stresses are corrected for a coarse k-mesh by runs of r²SCAN."], "in_general": "The crystal is strained slightly along each independent direction, in the hybrid that relaxed it and its own magnetic order. Each cell's atoms are relaxed on a coarse k-mesh, and r²SCAN's change of stress on a fine one corrects for that, except in a magnetic or correlated insulator, or where a strain nearly closes r²SCAN's gap. The moduli are Hill's means at 0 K. The DFT code relaxes the crystal and each strained cell's atoms, and gives the stresses. Our own scripts combine them and fit the constants."}, "notes": ["The DFT code strained the relaxed crystal in B3LYP. Its stresses are corrected for a coarse k-mesh by runs of r²SCAN."], "values": {"bulk_modulus_in_GPa": 86, "shear_modulus_in_GPa": 79, "Young's_modulus_in_GPa": 182}, "structure": {"cell": {"a": 8.767, "b": 15.456, "c": 4.605}, "sites": [["Be", "8b", 0.1742, 0.0514, 0], ["Be", "8b", 0.1757, 0.2809, 0.4947], ["H", "4a", 0, 0.13, 0.809], ["H", "4a", 0, 0.2033, 0.2948], ["Si", "8b", 0.1764, 0.3848, 0.9963], ["O", "4a", 0, 0.0836, 0.9482], ["O", "4a", 0, 0.249, 0.4369], ["O", "4a", 0, 0.4107, 0.9436], ["O", "8b", 0.2122, 0.2918, 0.8413], ["O", "8b", 0.2145, 0.0422, 0.3467], ["O", "8b", 0.2155, 0.3749, 0.3406]], "relaxed_in": "B3LYP", "starting_structure": "a measured one from the Crystallography Open Database"}, "notes_on_the_results": {"notes": ["Elastic constants in GPa (atoms relaxed under strains of about 1%, x along a and y in the plane of a and b): C₁₁ = 249, C₁₂ = 24.6, C₁₃ = 32.0, C₂₂ = 152, C₂₃ = 17.6, C₃₃ = 243, C₄₄ = 93.9, C₅₅ = 58.9, C₆₆ = 65.7.", "A polycrystal, by Hill's mean: bulk modulus 85.5 GPa, shear modulus 79.3 GPa, Young's modulus 182 GPa, Poisson's ratio 0.15.", "Held at B3LYP's lattice and not its own, and with its atoms relaxed, r²SCAN gives a bulk modulus of 76.5 GPa and a shear modulus of 77.3 GPa."]}, "run_times": {"this_calculation": ["r²SCAN relaxation in a fixed cell for the elastic constants, 7 runs (34 atoms, 64 k-points): from 16 s to 23 s (both of those: 6 steps) on 16 vCPUs (AMD EPYC), summing to 2.1 min.", "B3LYP relaxation in a fixed cell for the elastic constants, 6 runs (34 atoms, 12 k-points): from 13 s (3 steps) to 28 s (4 steps) on 16 vCPUs (AMD EPYC), summing to 2.0 min.", "r²SCAN single point for the elastic constants, 6 runs (34 atoms, 12 k-points): 7 s each on 4 vCPUs (AMD EPYC), summing to 42 s.", "r²SCAN single point for the elastic constants, 6 runs (34 atoms, 64 k-points): 6 to 8 s each on 16 vCPUs (AMD EPYC), summing to 44 s.", "Together these used 81 vCPU-minutes."]}}